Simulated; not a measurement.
{"film": "CoSi", "face": "CoSi(100)", "precursor": "Co(iPr-dad)2", "co_reactants": ["SiH4"], "abbreviations": {"iPr-dad": "1,4-diisopropyl-1,4-diazabutadiene, C8H16N2"}, "about": "A calculated cycle of thermal atomic layer deposition (ALD), in growth on one face of the film itself, so it says nothing of nucleation on another material. Its values are calculated, and use a measurement only where they say so. The precursor and the process may never have been tried, and volatility wasn't calculated. * marks an adsorbed species, (g) a gas and (s) a solid. Formulas show which atoms are joined, and no multiple bonds.", "caveat": "In rev-vdW-DF2's tests of this slab with Cl, CO and an adatom, a finer k-mesh than the energies' moved an energy of adsorption by up to 0.008 eV (0.5%), a wider cell (where the site was the same) by 0.005 eV (0.3%), and more held layers by 0.01 eV (0.7%), where the percentages are of those energies' mean size. The clean slab has no moment in rev-vdW-DF2, but r²SCAN+rVV10 has a magnetic state that is 20 meV an atom lower, which isn't used.", "series": ["Thermal ALD on CoSi(100) with SiH4, in which the metal's precursor changes", "Thermal ALD on CoSi(100) from Co(iPr-dad)2, in which the co-reactant changes", "Thermal ALD from Co(iPr-dad)2 and SiH4, in which the film or its face changes"], "conditions": "Co(iPr-dad)2 at 10 Pa for 2 s, then SiH4 at 100 Pa for 10 s, each followed by 5 s in vacuum.", "method": {"slab": "The slab was cut from the crystal at rev-vdW-DF2's lattice (a = 4.419 Å), and is 7.5 Å thick, with its lowest 50% of atoms held and Co and Si outermost. In rev-vdW-DF2 it had the lowest surface energy, by only 1 to 3%, of 29 endings of 6 low-index faces that aren't polar, each in its smallest cell, at chemical potentials midway between those of the film's equilibria with its two neighbouring solids.", "dft": "Plane-wave PAW DFT in our DFT code. Each adsorbed fragment and each step was calculated alone on a slab about 11 to 14 Å wide. Learned potentials proposed poses and paths, and rev-vdW-DF2 gave the structures and the adsorbates' harmonic vibrations. r²SCAN+rVV10, optB88-vdW and RPBE are single points on those. optB88-vdW is close kin to rev-vdW-DF2, so their agreement shows little. RPBE has no dispersion, and can leave a molecule unbound on those structures, which acts as a false barrier to its landing, so its kinetics means little for bulky precursors. r²SCAN+rVV10 would make this slab a magnet, so for states with a moment it ran without spin, and rev-vdW-DF2's change with spin was added. ", "network": "The steps were listed by rule: the loss of each ligand, the scissions of small fragments, chosen transfers of H and of ligands, and the ways to volatile products. A step outside that list may be faster. A metal complex or silane that any of our cycles doses is taken only in the pose in which it lands, even where a step makes it on the face. Some have a form that is lower by 0.2 to about 2 eV, so such a step can be far too slow. A larger ligand breaks down only by the one or two routes that a rough search with the learned potential PET-MAD found easiest, and takes H in one order. That choice matters: for one Ru precursor, adding other cycles' carbon fragments cut the growth 7 to 600 times, and the precursor's own deposition thousands of times.", "rates": "Harmonic transition-state theory, on the adsorbates' own modes less a saddle's lowest, with those under 50 cm⁻¹ raised to that, and ideal gases with their full entropy. There's no tunnelling, and equivalent paths count once. Diffusion and a molecule's landing in its adsorbed state are assumed to have no barrier. An atom joins or leaves a solid, with no barrier, as a bare adatom. On a flat face a lone one usually lies well above the solid, so the last ligand may leave more easily at a real step or island. A metal atom can also do so with one of the face's O, as at a kink, and in a further run with one halogen. Either can give etching, which may or may not be real. Where DFT's layers of a compound film's own elements, or of Al or Zn, gather into islands, atoms also pass straight between those and the solids, which can speed etching as well as growth, though a step's values are a lone adatom's. Other atoms first have to leave theirs.", "simulation": "Our own mean-field rate equations, with 15 sites a nm² and nothing fitted to measurements, ran from the clean face for up to 100 cycles. Residues can go on building up for thousands, so even a growth that isn't marked as still changing may later fall, or stop. By-products never return, one with a metal, Si or B but no C or H leaves no faster than its vapour pressure in that functional allows (where it isn't also a reactant, and the calculated solids and 100 Pa of O2 can make it up; RPBE's is often many powers of ten above the others', and can give false etching), and the face keeps its structure. In a cycle, residues stay on top and block the face, and a solid that their chemical potentials favour is only noted. The precursor was also run by itself, on the steps that all its cycles on this face share, and once more with its metal's carbides, nitrides, oxides and phosphides free to grow and one atomic layer of the film within reach. Any carbon of its own can also become graphite, with no barrier, in a third such run, and in no other. In those three its own O, and its N except on a nitride, are crowded as its other fragments are. No other solid has a surface of its own, so the model can miss the growth of an oxide that ends a real window. The cycles ended sooner only where they repeated exactly, or were very slow to integrate. Any others are marked as still changing if their deposit varied by over 5% plus 0.005 atoms a nm² in the last 30, unless they swing. A swing's mean can depend on the time steps. The metal and each calculated compound of the film's two elements can grow, with no barrier to nucleation or to mixing, though a bare metal atom reaches a compound only through its pure solid, and one atomic layer of the earlier film can react in each cycle, or in the whole of a reactant's run by itself. Many windows rest on that depth. Si or B that nothing takes up stays adsorbed, so its dose limits itself by assumption. Bare foreign adatoms that are under 1e-20 a site name no solid, unless the face also holds islands of them, or bare carbon chains.", "crowding": "A fragment's binding weakens as in DFT's layers of it, or of one with the same two or more atoms other than H, and steeply beyond the densest, which a small cell can make too sharp for a large ligand. Any other, and NH3, is raised by the layer's spreading pressure times its van der Waals footprint, and if it's volatile by at most its binding. Any attraction in DFT's layers is left out, unless single atoms gather into islands. A gas with a calculated vapour pressure counts as volatile above 1e-4 Pa, a sharp switch that can itself start or stop the growth. Only this cycle's own layers lend their curves, so another cycle on this face may crowd the same fragment differently. A molecule that may lie on top of the layer takes almost no room, so one that evaporates slowly can pile up past a layer. A metal complex's saddle is raised as its reactants are, and any other by the mean of its two sides. There are no hydrogen bonds between unlike species, so NH3 and H2O are hindered too much. In 5678 of our rev-vdW-DF2 calculations of a fragment or a saddle in a layer of another, made after this rule was chosen, the mean rise was 0.52 eV, and 0.80 eV by this rule, whose mean error was 0.50 eV (77% of the rises' mean size). 40% of those layers were of O, CO, Cl or F, and 75% on pure metals. A full layer can jam, since a step's products need their whole size in it, which can give a false lack of growth. Growth can be very sensitive to those sizes: making one residue 7% smaller cut one cycle's a hundredfold, and giving fragments that differ only in H their own sizes, in place of one, moved some onsets by over 200 K, in several functionals alike. The model also assumes that H crowds only H, that bare metal atoms crowd only each other, that a co-reactant's own O, N, halogen, Si, B, Al or Zn species crowd only each other (but for O beside a halide or oxide precursor), and that all the rest crowd each other. In DFT's layers those groups do crowd each other. The assumption stands in for a real layer's defects and for reactions on top of it, so the groups' amounts can add up to more than a real face holds. One further run has a single group. Where a layer was calculated in two cells, and its lone fragment binds more strongly in the wider one than in the narrower, that gain is left out, as is any smaller repulsion."}, "checks_against_measurements": ["This model missed our pass mark against published processes (70% of each outcome right, and temperatures within 50 K, better than guessing their median and 75% in order). So did an earlier version, whose cases guided its changes. It ran at its own doses, on flat faces, and is fitted to no case, but wasn't built blind to any. Growth counted, self-limited or not, at any temperature that the paper tried, unless one foreign solid stayed favoured. The figures are rev-vdW-DF2's. Its new cases are too few for a pass. Of 6 processes that grew the metal, it grew it in 3, but all of those are just old cases with one more dose. In 6 that grew an oxide or a nitride, it grew no metal, but nothing else either. For 7 precursors, its temperatures of decomposition were a mean 219 K from the published ones (42% of the absolute temperature; +162 K with its sign), or 120 K (23%; +40 K) if their carbon can become graphite, against 85 K for guessing their median. Many of the published ones are only upper bounds, and one is disputed. On the old cases, which are no test of the changes, it grew the metal in 19 of the 24 that did (RPBE in 4, and rev-vdW-DF2 in 2 if every adsorbate crowds every other), and wrongly in 3 of the 11 that didn't. It was off by 78 K (16%; +58 K) in 18 lowest reported temperatures of growth, against 47 K for guessing, and by 267 K (50%; +255 K) in 8 of decomposition, or 126 K (24%; +37 K) with graphite, against 86 K. Temperatures outside 50 to 650 °C count as those ends, and without graphite 9 of the 15 precursors didn't decompose below 650 °C. Most of the processes that grew the metal burn the ligands of Ru, Rh or Ir, and none confirms the model's growth from a chloride, or of a silicide or an aluminide.", "Against the tabulated enthalpies of 26 whole reactions of 12 precursors (halides, carbonyls and RuO₄), for each molecule of precursor, the mean absolute error was 1.57 eV (47% of the mean size) in rev-vdW-DF2, 1.59 (47%) in r²SCAN+rVV10, 1.94 (57%) in optB88-vdW and 1.76 (52%) in RPBE. Every one was too far uphill in every method, so the methods' spread doesn't show this error. VASP repeated three of them in all but RPBE, and was a further 0.05 to 0.36 eV uphill (2% to 13% of the error). In rev-vdW-DF2, 93 differences between them of over 0.3 eV (5.1 on average) were 15% off, and 95% had the right sign. So rev-vdW-DF2 missed our pass mark (0.5 eV and 15%). For 3 that burn two precursors' ligands, the mean absolute error was 5.53 eV (8.9% of the mean size) in rev-vdW-DF2, 4.46 (7.1%) in r²SCAN+rVV10, 5.67 (9.1%) in optB88-vdW and 4.88 (7.8%) in RPBE. So rev-vdW-DF2 missed our pass mark (the same).", "Against 15 barriers of small molecules on Ru, Rh, Ir and NiAl, derived from measurements (three are those of functionals that match molecular beams, one of them RPBE), the mean absolute error was 0.41 eV (46% of the mean size) in rev-vdW-DF2, 0.50 (55%) in r²SCAN+rVV10, 0.35 (39%) in optB88-vdW and 0.16 (18%) in RPBE. On average rev-vdW-DF2 put the 7 from the gas 0.56 eV (77%) too low, the 5 splittings on the surface 0.29 eV (31%) too low and the 3 recombinations 0.28 eV (22%) too high. In rev-vdW-DF2, 29 differences between them of over 0.2 eV (0.87 on average) were 58% off, and 86% had the right sign. So rev-vdW-DF2 missed our pass mark (0.2 eV and 25%, with differences under 50% off and 85% right in sign). RPBE met it. Trends between faces are barely tested. No measured case had a halogen, a precursor or a large ligand, or was on Mo or a silicide.", "Against 9 binding energies of H, O and small molecules on Ru, Rh and Ir, derived from measurements, the mean absolute error was 0.33 eV (29% of the mean size) in rev-vdW-DF2, 0.49 (43%) in r²SCAN+rVV10, 0.33 (29%) in optB88-vdW and 0.29 (25%) in RPBE. In rev-vdW-DF2, all of them were too strong. RPBE's error is mostly that of NH₃ and two alkanes, which it binds too weakly or not at all. In rev-vdW-DF2, 7 differences between them of over 0.2 eV (0.61 on average) were 25% off, and 100% had the right sign. So rev-vdW-DF2 missed our pass mark (0.2 eV and 25%, with differences under 50% off and 85% right in sign). Trends between faces are barely tested. No measured case had a halogen, a precursor or a large ligand, or was on Mo or a compound."], "this_network": {"fragments": 75, "steps": {"with a saddle": 104, "with an estimated top": 1}, "layers": 16}, "how_steps_are_given": "Each functional's list is the reaction energy and the barrier (electronic, in eV), and log10 of the rate constant per second at 200, 300 and 400 °C. All are for the bare face, and count from reactants that lie apart, so crowding changes them. A rate is the constant times each reactant's coverage, and a landing's is for one site at its dose's pressure. The bonds and the prefactor are rev-vdW-DF2's, and the prefactor goes with the electronic barrier at 300 °C. The lists of fastest steps rank only scissions, chosen transfers and desorption, and not additions or most other reverse steps, which may be faster.", "cycle": {"simulation": "rev-vdW-DF2's at 400 °C", "outcome": "no growth of CoSi, with solid SiC favoured", "route": "A closed route for one unit of film, which doesn't run at any useful rate. It's pieced together from the commonest steps in any of that simulation's cycles, with a preference for taking up a co-reactant and for ordinary by-products.", "net": {"reaction": "Co(iPr-dad)2(g) + SiH4(g) → CoSi(s) + iPr-dad(g) + CH3CH(CH3)NCCHNC(CH3)CH3(g) + 3 H2(g)", "electronic energy, and free energy at 200, 300 and 400 °C with each gas at 1 bar, in eV": {"rev-vdW-DF2": [0.72, -1.78, -2.23, -2.68], "r²SCAN+rVV10": [1.44, -1.06, -1.51, -1.96], "optB88-vdW": [1.12, -1.37, -1.82, -2.27], "RPBE": [-0.1, -2.6, -3.05, -3.5]}, "agreement": "The functionals agree on the sign at 300 °C, where they differ by up to 1.54 eV, or 72% of its mean size.", "by_other_methods": {"about": "Enthalpy at 298 K, partly from measurement. The gases and the solid's free atoms are in each method, in Gaussians, with rev-vdW-DF2's vibrations. The atoms condense by their elements' measured enthalpies of sublimation (CRC Handbook, 2000), and a compound forms from its elements in rev-vdW-DF2. It has no spin–orbit coupling, whose lowering of a heavy atom would put deposition further downhill. No rate or simulation uses it. Against the tabulated enthalpies of 12 reductions of gaseous halides and oxides by H₂, the mean absolute error was 0.46 eV (20% of the mean size) in ωB97M-V, 0.55 (23%) in ωB97M(2) and 0.35 (15%) in CCSD(T). So ωB97M-V missed our pass mark (0.5 eV and 15%). On the 26 reactions by which the slabs' methods were checked, the mean absolute error was 0.72 eV (21% of the mean size) in ωB97M-V, 0.85 (25%) in ωB97M(2) and 0.32 (9.4%) in CCSD(T). On the 3 that burn ligands, the mean absolute error was 1.68 eV (2.7% of the mean size) in ωB97M-V, 1.68 (2.7%) in ωB97M(2) and 0.32 (2.1%) in CCSD(T) (on the 1 that gave a value). No scored case had Rh or Ir. The double hybrid ωB97M(2) can break down on Ni and Co complexes: it gives 4.0 eV for Ni(CO)4 → Ni + 4 CO, over twice CCSD(T)'s 1.9. No scored case had Co.", "enthalpy_at_25_°C_eV": {"ωB97M-V": 0.61, "ωB97M(2)": 0.87}}}, "doses": [{"dose": "Co(iPr-dad)2", "sum": "Co(iPr-dad)2(g) + Si* → CoSi(s) + iPr-dad(g) + CH3CH(CH3)NCCHNC(CH3)CH3(g) + H2(g)", "steps": [{"step": "Co(iPr-dad)2(g) → Co(iPr-dad)2*", "rev-vdW-DF2": [-2.17, 0.0, 3.6, 3.6, 3.6], "r²SCAN+rVV10": [-2.12, 0.0, 3.6, 3.6, 3.6], "optB88-vdW": [-2.29, 0.0, 3.6, 3.6, 3.6], "RPBE": [0.75, 0.75, -14.5, -13.0, -11.9]}, {"step": "Co(iPr-dad)2* → Co(iPr-dad)* + iPr-dad*", "note": "Its top is the highest of several saddles.", "rev-vdW-DF2": [-2.52, 0.0, 13.0, 13.1, 13.1], "r²SCAN+rVV10": [-2.57, 0.0, 13.0, 13.1, 13.1], "optB88-vdW": [-2.24, 0.0, 13.0, 13.1, 13.1], "RPBE": [-2.08, 0.07, 12.7, 12.8, 12.9], "bonds_at_the_saddle": "Co–N 2.72 Å", "log10_prefactor": 13.1}, {"step": "Co(iPr-dad)* → Co(CH3CH(CH3)NCHCNCH(CH3)CH3)* + H*", "rev-vdW-DF2": [-0.04, 0.68, 8.5, 9.5, 10.2], "r²SCAN+rVV10": [-0.21, 0.62, 9.1, 10.0, 10.6], "optB88-vdW": [0.11, 0.73, 7.9, 9.0, 9.8], "RPBE": [0.23, 0.36, 11.7, 12.0, 12.2], "bonds_at_the_saddle": "C–H 1.60 Å", "log10_prefactor": 15.5}, {"step": "Co(CH3CH(CH3)NCHCNCH(CH3)CH3)* → Co* + CH3CH(CH3)NCHCNCH(CH3)CH3*", "rev-vdW-DF2": [0.6, 1.19, 0.8, 3.0, 4.6], "r²SCAN+rVV10": [0.74, -1.9, 0.8, 2.7], "optB88-vdW": [0.55, 1.09, 1.9, 3.9, 5.4], "RPBE": [0.45, 0.92, 3.7, 5.4, 6.6], "bonds_at_the_saddle": "Co–C 3.60 Å", "log10_prefactor": 13.5}, {"step": "iPr-dad* → iPr-dad(g)", "rev-vdW-DF2": [2.8, 2.8, -9.3, -4.2, -0.6], "r²SCAN+rVV10": [3.16, 3.16, -13.2, -7.4, -3.4], "optB88-vdW": [2.74, 2.74, -8.7, -3.7, -0.2], "RPBE": [0.53, 0.53, 13.0, 13.1, 13.1], "log10_prefactor": 20.4}, {"step": "CH3CH(CH3)NCHCNCH(CH3)CH3* → CH3CH(CH3)NCCHNC(CH3)CH3* + H*", "rev-vdW-DF2": [0.49, 0.86, 4.4, 5.8, 6.8], "r²SCAN+rVV10": [0.51, 0.88, 4.2, 5.6, 6.6], "optB88-vdW": [0.55, 0.94, 3.6, 5.1, 6.2], "RPBE": [0.67, 1.05, 2.4, 4.1, 5.4], "bonds_at_the_saddle": "C–H 1.72 Å", "log10_prefactor": 13.3}, {"step": "CH3CH(CH3)NCCHNC(CH3)CH3* → CH3CH(CH3)NCCHNC(CH3)CH3(g)", "rev-vdW-DF2": [3.63, 3.63, -16.4, -9.8, -5.2], "r²SCAN+rVV10": [4.07, 4.07, -21.1, -13.6, -8.4], "optB88-vdW": [3.55, 3.55, -15.5, -9.0, -4.5], "RPBE": [1.18, 1.18, 9.7, 11.8, 13.1], "log10_prefactor": 22.1}, {"step": "2 H* → H2*", "rev-vdW-DF2": [-0.21, 0.22, 11.6, 12.0, 12.3], "r²SCAN+rVV10": [-0.26, 0.16, 12.2, 12.5, 12.7], "optB88-vdW": [-0.2, 0.26, 11.1, 11.6, 11.9], "RPBE": [-0.21, 0.26, 11.1, 11.6, 11.9], "bonds_at_the_saddle": "H–H 1.97 Å", "log10_prefactor": 13.9}, {"step": "H2* → H2(g)", "rev-vdW-DF2": [0.66, 0.66, 8.5, 9.6, 10.3], "r²SCAN+rVV10": [0.83, 0.83, 6.6, 8.0, 9.0], "optB88-vdW": [0.59, 0.59, 9.2, 10.2, 10.8], "RPBE": [0.44, 0.44, 10.8, 11.5, 11.9], "log10_prefactor": 15.3}, {"step": "Co* → Co(s)", "note": "r²SCAN+rVV10's energy is left out, since the adatom's borrowed change with spin wouldn't cancel against the solid's own. That functional's simulation still uses it.", "reaction_energy_eV": {"rev-vdW-DF2": -1.12, "optB88-vdW": -1.08, "RPBE": -0.96}}, {"step": "2 Co(s) + Si* → Co2Si(s)", "times": "1/2", "reaction_energy_eV": {"rev-vdW-DF2": -1.24, "r²SCAN+rVV10": -0.97, "optB88-vdW": -1.15, "RPBE": -1.14}}, {"step": "Co2Si(s) + Si* → 2 CoSi(s)", "times": "1/2", "reaction_energy_eV": {"rev-vdW-DF2": -0.94, "r²SCAN+rVV10": -0.9, "optB88-vdW": -0.84, "RPBE": -0.96}}]}, {"dose": "SiH4", "sum": "SiH4(g) → 2 H2(g) + Si*", "steps": [{"step": "SiH4(g) → SiH4*", "rev-vdW-DF2": [-1.07, 0.0, 5.2, 5.1, 5.1], "r²SCAN+rVV10": [-1.32, 0.0, 5.2, 5.1, 5.1], "optB88-vdW": [-0.95, 0.0, 5.2, 5.1, 5.1], "RPBE": [-0.51, 0.0, 5.2, 5.1, 5.1]}, {"step": "SiH4* → SiH3* + H*, with no saddle by assumption", "note": "Many starts of SiH4* fell apart as they relaxed on the learned potential PET-MAD, so the simulation lets it split and rejoin with no saddle, beside any path that has one. DFT didn't test that.", "reaction_energy_eV": {"rev-vdW-DF2": -0.36, "r²SCAN+rVV10": -0.41, "optB88-vdW": -0.27, "RPBE": -0.25}}, {"step": "SiH3* → SiH2* + H*", "rev-vdW-DF2": [0.04, 0.2, 11.6, 11.9, 12.1], "r²SCAN+rVV10": [-0.02, 0.16, 12.1, 12.3, 12.5], "optB88-vdW": [0.09, 0.25, 11.1, 11.5, 11.8], "RPBE": [0.06, 0.18, 11.8, 12.1, 12.3], "bonds_at_the_saddle": "Si–H 2.28 Å", "log10_prefactor": 13.7}, {"step": "SiH2* → SiH* + H*", "rev-vdW-DF2": [0.24, 0.24, 11.4, 11.8, 12.0], "r²SCAN+rVV10": [0.4, 0.4, 9.8, 10.5, 11.0], "optB88-vdW": [0.25, 0.25, 11.4, 11.8, 12.0], "RPBE": [0.24, 0.24, 11.3, 11.7, 11.9], "bonds_at_the_saddle": "Si–H 2.51 Å", "log10_prefactor": 13.9}, {"step": "SiH* → Si* + H*", "rev-vdW-DF2": [-0.04, 0.01, 12.9, 12.9, 13.0], "r²SCAN+rVV10": [-0.05, 0.0, 13.0, 13.1, 13.1], "optB88-vdW": [-0.04, 0.03, 12.7, 12.8, 12.8], "RPBE": [-0.05, 0.02, 12.9, 12.9, 13.0], "bonds_at_the_saddle": "Si–H 2.17 Å", "log10_prefactor": 13.1}, {"step": "2 H* → H2*", "times": "2", "values": "as above"}, {"step": "H2* → H2(g)", "times": "2", "values": "as above"}]}]}, "competing_reactions": {"fastest_steps_of_each_reactant_and_ligand": {"Co(iPr-dad)2*": [{"step": "Co(iPr-dad)2* → Co(iPr-dad)* + iPr-dad*", "values": "as above"}, {"step": "Co(iPr-dad)2* → Co(CH3CH(CH3)NCHCNCH(CH3)CH3)(iPr-dad)* + H*", "rev-vdW-DF2": [-2.06, 0.82, 7.6, 8.9, 9.9], "r²SCAN+rVV10": [-2.1, 0.99, 5.7, 7.4, 8.6], "optB88-vdW": [-1.91, 0.85, 7.3, 8.6, 9.6], "RPBE": [-1.4, 0.31, 13.0, 13.1, 13.1], "bonds_at_the_saddle": "C–H 1.79 Å", "log10_prefactor": 16.1}, {"step": "Co(iPr-dad)2* → Co(iPr-dad)2(g)", "rev-vdW-DF2": [2.17, 2.17, 0.0, 4.0, 6.7], "r²SCAN+rVV10": [2.12, 2.12, 0.5, 4.4, 7.1], "optB88-vdW": [2.29, 2.29, -1.3, 2.9, 5.8], "RPBE": [-0.75, 0.0, 13.0, 13.1, 13.1], "log10_prefactor": 23.0}], "SiH4*": [{"step": "SiH4* → SiH3* + H*", "rev-vdW-DF2": [-0.36, 0.09, 12.0, 12.1, 12.2], "r²SCAN+rVV10": [-0.41, 0.17, 11.1, 11.4, 11.6], "optB88-vdW": [-0.27, 0.07, 12.2, 12.3, 12.4], "RPBE": [-0.25, 0.11, 11.7, 11.9, 12.0], "bonds_at_the_saddle": "Si–H 1.93 Å", "log10_prefactor": 12.9}, {"step": "SiH4* → SiH4(g)", "rev-vdW-DF2": [1.07, 1.07, 4.8, 6.7, 8.0], "r²SCAN+rVV10": [1.32, 1.32, 2.1, 4.5, 6.1], "optB88-vdW": [0.95, 0.95, 6.0, 7.7, 8.9], "RPBE": [0.51, 0.51, 10.7, 11.6, 12.1], "log10_prefactor": 16.1}], "iPr-dad*": [{"step": "iPr-dad* → CH3CH(CH3)NCHCNCH(CH3)CH3* + H*", "rev-vdW-DF2": [-0.22, 0.49, 9.8, 10.5, 11.0], "r²SCAN+rVV10": [-0.3, 0.52, 9.4, 10.2, 10.7], "optB88-vdW": [-0.2, 0.52, 9.5, 10.2, 10.7], "RPBE": [-0.13, 0.59, 8.7, 9.6, 10.2], "bonds_at_the_saddle": "C–H 1.48 Å", "log10_prefactor": 14.8}, {"step": "iPr-dad* → iPr-dad(g)", "values": "as above"}]}, "the_precursor_alone": {"about": "One dose and purge of the precursor on the clean face at 400 °C, in rev-vdW-DF2's simulation.", "gases_given_off_less_taken_up_per_nm2": {"H2(g)": 16, "HCN(g)": 5.3, "Co(iPr-dad)2(g)": -1.3, "CH3CH(CH3)NCCHNC(CH3)CH3(g)": 0.043, "iPr-dad(g)": 0.0052}, "left_on_each_nm2": {"CHCC*": 5.2, "C2*": 0.15}, "one_of_its_routes": "CoSi(s) + Co(iPr-dad)2(g) → Co2Si(s) + 4 HCN(g) + 4 CHCC* + 12 H2(g)", "steps": [{"step": "Co(iPr-dad)2(g) → Co(iPr-dad)2*", "values": "as above"}, {"step": "Co(iPr-dad)2* → Co(iPr-dad)* + iPr-dad*", "values": "as above"}, {"step": "Co(iPr-dad)* → Co(CH3CH(CH3)NCHCNCH(CH3)CH3)* + H*", "values": "as above"}, {"step": "Co(CH3CH(CH3)NCHCNCH(CH3)CH3)* → Co* + CH3CH(CH3)NCHCNCH(CH3)CH3*", "values": "as above"}, {"step": "iPr-dad* → CH3CH(CH3)NCHCNCH(CH3)CH3* + H*", "values": "as above"}, {"step": "CH3CH(CH3)NCHCNCH(CH3)CH3* → CH3CH(CH3)NCCHNC(CH3)CH3* + H*", "times": "2", "values": "as above"}, {"step": "CH3CH(CH3)NCCHNC(CH3)CH3* → CH3CH(CH3)NCCHN* + CH3CCH3*", "times": "2", "rev-vdW-DF2": [0.17, 1.3, 0.8, 3.1, 4.8], "r²SCAN+rVV10": [-0.01, 1.5, -1.4, 1.3, 3.2], "optB88-vdW": [0.18, 1.11, 2.8, 4.8, 6.2], "RPBE": [0.09, 0.84, 5.6, 7.1, 8.2], "bonds_at_the_saddle": "C–N 2.13 Å", "log10_prefactor": 14.5}, {"step": "CH3CH(CH3)NCCHN* → CH3C(CH3)NCCHN* + H*", "times": "2", "rev-vdW-DF2": [0.51, 1.0, 3.2, 4.9, 6.0], "r²SCAN+rVV10": [0.49, 0.98, 3.5, 5.1, 6.2], "optB88-vdW": [0.61, 1.13, 1.9, 3.7, 5.1], "RPBE": [0.68, 1.2, 1.2, 3.2, 4.6], "bonds_at_the_saddle": "C–H 1.68 Å", "log10_prefactor": 13.7}, {"step": "CH3C(CH3)NCCHN* → CH3C(CH2)NCCHN* + H*", "times": "2", "rev-vdW-DF2": [0.11, 0.58, 7.4, 8.3, 8.9], "r²SCAN+rVV10": [0.13, 0.58, 7.3, 8.3, 8.9], "optB88-vdW": [0.13, 0.64, 6.8, 7.8, 8.5], "RPBE": [0.29, 0.78, 5.3, 6.5, 7.5], "bonds_at_the_saddle": "C–H 1.72 Å", "log10_prefactor": 13.4}, {"step": "CH3C(CH2)NCCHN* → CH3C(CH)NCCHN* + H*", "times": "2", "rev-vdW-DF2": [0.54, 0.75, 7.2, 8.4, 9.3], "r²SCAN+rVV10": [0.6, 0.78, 6.9, 8.2, 9.1], "optB88-vdW": [0.51, 0.77, 7.0, 8.2, 9.1], "RPBE": [0.44, 0.64, 8.4, 9.4, 10.1], "bonds_at_the_saddle": "C–H 1.70 Å", "log10_prefactor": 15.0}, {"step": "CH3C(CH)NCCHN* → CH3C(CH)NC* + HCN*", "times": "2", "rev-vdW-DF2": [0.26, 1.15, 1.9, 4.0, 5.5], "r²SCAN+rVV10": [0.21, 1.18, 1.6, 3.7, 5.2], "optB88-vdW": [0.19, 1.2, 1.4, 3.5, 5.1], "RPBE": [-0.03, 1.08, 2.7, 4.6, 5.9], "bonds_at_the_saddle": "C–C 1.96 Å", "log10_prefactor": 14.1}, {"step": "CH3C(CH)NC* → CH3CCH* + CN*", "times": "2", "rev-vdW-DF2": [0.43, 0.98, 3.0, 4.7, 5.9], "r²SCAN+rVV10": [0.37, 0.94, 3.5, 5.1, 6.3], "optB88-vdW": [0.39, 1.09, 1.8, 3.7, 5.1], "RPBE": [0.35, 1.3, -0.4, 1.9, 3.5], "bonds_at_the_saddle": "N–C 2.06 Å", "log10_prefactor": 13.3}, {"step": "CH3CCH3* → CH3CCH2* + H*", "times": "2", "rev-vdW-DF2": [-0.13, 0.25, 11.3, 11.7, 12.0], "r²SCAN+rVV10": [-0.08, 0.27, 11.1, 11.5, 11.8], "optB88-vdW": [-0.14, 0.27, 11.1, 11.5, 11.8], "RPBE": [-0.11, 0.28, 11.0, 11.4, 11.7], "bonds_at_the_saddle": "C–H 1.75 Å", "log10_prefactor": 13.9}, {"step": "CH3CCH2* → CH3CCH* + H*", "times": "2", "rev-vdW-DF2": [0.71, 1.1, 2.7, 4.5, 5.8], "r²SCAN+rVV10": [0.73, 1.13, 2.4, 4.3, 5.6], "optB88-vdW": [0.72, 1.23, 1.2, 3.3, 4.8], "RPBE": [0.71, 1.24, 1.2, 3.3, 4.7], "bonds_at_the_saddle": "C–H 1.61 Å", "log10_prefactor": 14.2}, {"step": "CH3CCH* → CH3CC* + H*", "times": "4", "rev-vdW-DF2": [0.46, 0.78, 6.2, 7.4, 8.3], "r²SCAN+rVV10": [0.4, 0.72, 6.9, 8.0, 8.8], "optB88-vdW": [0.46, 0.89, 4.9, 6.4, 7.4], "RPBE": [0.34, 1.07, 3.1, 4.9, 6.1], "bonds_at_the_saddle": "C–H 1.78 Å", "log10_prefactor": 14.3}, {"step": "CH3CC* → CH2CC* + H*", "times": "4", "rev-vdW-DF2": [0.53, 0.91, 4.0, 5.5, 6.5], "r²SCAN+rVV10": [0.43, 0.82, 5.0, 6.3, 7.2], "optB88-vdW": [0.71, 1.14, 1.7, 3.5, 4.8], "RPBE": [0.86, 1.29, 0.0, 2.2, 3.7], "bonds_at_the_saddle": "C–H 1.76 Å", "log10_prefactor": 13.5}, {"step": "CH2CC* → CHCC* + H*", "times": "4", "rev-vdW-DF2": [0.18, 0.79, 5.1, 6.4, 7.3], "r²SCAN+rVV10": [0.23, 0.87, 4.2, 5.6, 6.7], "optB88-vdW": [0.18, 0.85, 4.5, 5.8, 6.8], "RPBE": [0.35, 0.99, 2.9, 4.6, 5.8], "bonds_at_the_saddle": "C–H 1.51 Å", "log10_prefactor": 13.3}, {"step": "CN* + H* → HCN*", "times": "2", "rev-vdW-DF2": [-0.12, 0.51, 7.9, 8.8, 9.5], "r²SCAN+rVV10": [-0.09, 0.52, 7.8, 8.8, 9.5], "optB88-vdW": [-0.11, 0.56, 7.3, 8.4, 9.1], "RPBE": [-0.09, 0.56, 7.3, 8.4, 9.1], "bonds_at_the_saddle": "C–H 1.51 Å", "log10_prefactor": 13.3}, {"step": "HCN* → HCN(g)", "times": "4", "rev-vdW-DF2": [1.27, 1.27, 3.6, 5.8, 7.4], "r²SCAN+rVV10": [1.48, 1.48, 1.3, 4.0, 5.8], "optB88-vdW": [1.21, 1.21, 4.3, 6.4, 7.8], "RPBE": [0.67, 0.67, 10.0, 11.1, 11.9], "log10_prefactor": 17.0}, {"step": "2 H* → H2*", "times": "12", "values": "as above"}, {"step": "H2* → H2(g)", "times": "12", "values": "as above"}, {"step": "Co* → Co(s)", "values": "as above"}, {"step": "2 CoSi(s) → Co2Si(s) + Si*", "reaction_energy_eV": {"rev-vdW-DF2": 0.94, "r²SCAN+rVV10": 0.9, "optB88-vdW": 0.84, "RPBE": 0.96}}, {"step": "Co(s) + Si* → CoSi(s)", "reaction_energy_eV": {"rev-vdW-DF2": -1.09, "r²SCAN+rVV10": -0.94, "optB88-vdW": -1.0, "RPBE": -1.05}}]}, "by_thermodynamics": {"about": "Each reactant's most favourable overall reaction by itself or with the film, whatever its rate, among the calculated solids and this network's gases, by rev-vdW-DF2's free energy at 300 °C.", "Co(iPr-dad)2": {"reaction": "7 CoSi(s) + Co(iPr-dad)2(g) → 4 Co2Si(s) + Si3N4(s) + 8 C(s) + 8 CH4(g)", "electronic energy, and free energy at 200, 300 and 400 °C with each gas at 1 bar, in eV": {"rev-vdW-DF2": [-10.19, -14.91, -15.75, -16.57], "r²SCAN+rVV10": [-11.01, -15.74, -16.58, -17.4], "optB88-vdW": [-11.07, -15.79, -16.63, -17.46], "RPBE": [-9.34, -14.06, -14.9, -15.73]}, "agreement": "The functionals agree on the sign at 300 °C, where they differ by up to 1.73 eV, or 11% of its mean size."}, "SiH4": {"reaction": "CoSi(s) + SiH4(g) → CoSi2(s) + 2 H2(g)", "electronic energy, and free energy at 200, 300 and 400 °C with each gas at 1 bar, in eV": {"rev-vdW-DF2": [-0.4, -0.92, -1.02, -1.12], "r²SCAN+rVV10": [-0.43, -0.95, -1.04, -1.14], "optB88-vdW": [-0.32, -0.84, -0.93, -1.04], "RPBE": [-0.15, -0.67, -0.77, -0.87]}, "agreement": "The functionals agree on the sign at 300 °C, where they differ by up to 0.27 eV, or 29% of its mean size."}}, "decomposition_in_the_gas": {"method": "Single points in Gaussian bases in our DFT code, on PBE0-D3(BJ) structures, for the single steps that a search with the learned potential OrbMol-v2 found likeliest. Saddles have transition-state theory's rates, and bonds that break without one a ceiling, from rejoining at every collision. The rates are for 10 Pa of the vapour in 100 Pa of N2, and are forward ones alone, so less is lost where the products rejoin. Surfaces, chains and routes of several steps aren't counted, and can be far faster. Against 5 measured rates of silanes' and aluminium alkyls' eliminations at high pressure, the rates were off by a mean factor of 18.1 in ωB97M-V, 19.8 in PBE0-D3(BJ) and 86.0 in r²SCAN-D4. As free-energy barriers, in ωB97M-V, 8 differences between them of over 0.2 eV (0.68 on average) were 29% off, and 100% had the right sign. So ωB97M-V missed our pass mark (tenfold, with differences under 50% off and 85% right in sign). No transition metal's rate was checked, nor the slowing at low pressure. These rates aren't in the simulation.", "Co(iPr-dad)2": {"fastest_at_400_°C": "Co(iPr-dad)2 → Co(CH3CH(CH3)NCHCHNCHCH3)(iPr-dad) + CH3", "doubts": ["The total lacks Co(iPr-dad)2 → Co(CH3CH(CH3)NCHCHNH)(iPr-dad) + CH3CHCH2, which has no rate but may be faster."], "log10 of a ceiling on the calculated channels' forward rate per second at 200, 300 and 400 °C": {"ωB97M-V": [-4.6, -0.4, 2.6], "PBE0-D3(BJ)": [-3.8, 0.3, 3.2], "r²SCAN-D4": [-2.3, 1.6, 4.3], "ωB97M(2)": [-4.8, -0.5, 2.5]}}, "SiH4": {"fastest_at_400_°C": "SiH4 → SiH2 + H2", "doubts": ["This molecule is one of the check's. At 837 °C and high pressure, ωB97M-V's rate for single molecules is 7.4 times too slow."], "log10 of the calculated channels' forward rate per second at 200, 300 and 400 °C": {"ωB97M-V": [-13.9, -9.4, -6.3], "PBE0-D3(BJ)": [-14.8, -10.2, -6.9], "r²SCAN-D4": [-15.2, -10.5, -7.2], "ωB97M(2)": [-14.9, -10.2, -7.0], "CCSD(T)": [-14.4, -9.8, -6.7]}}}}, "simulated_growth": {"about": "Simulated every 25 °C. Growth is the metal's atoms a nm² in the last cycle, and counts from 0.15. It's unlimited, as in chemical vapour deposition, if it's over 30 or if a dose of the precursor by itself still deposits over a quarter as much after 200 to 1,900 s of it, on the shared steps, which lack any traps or routes that this cycle's add. That deposit may then still be changing, by tenfold or more. What one reactant deposits otherwise is named at about that share, and etching is a net loss of the metal. Such rates assume an endless supply of gas. Self-limited growth needn't be saturated, since the cycle may clear the residues that stop a reactant by itself. A window is where growth is self-limited, the metal's share of the deposit is within 9 at.% of the film's, the precursor doesn't go on depositing with its residues, and no foreign solid is named. One is named only if it's favoured at the end of every dose (in unlimited growth, of the precursor's), among the elements and the incomplete set of compounds, nearly all binary, that were calculated. The face also has to hold over one atom a nm² of each of its foreign elements, even if only in whole ligands, so a solid may be favoured within a window too. Of several, the one that gains most for each of its atoms is named, though another may be more stable. Where the cycles swing, and no solid passes that test in all of them, one that passes it in over half of them is named. Wherever growth passed those tests as self-limited, up to five cycles were also run with the precursor's dose 100 times as long, and likewise with that of any co-reactant with Al or Zn. The precursor's part of a deposit is its metal, and that co-reactant's is all the rest. Unless that part was then under 4.5 atoms a nm², or under 7.5 times the usual growth, whole runs followed with the dose 10 and 100 times as long, and one that swings gives its mean. A rise from one length to the next is steep if each usual dose's length adds over 0.15 atoms a nm², and over a quarter of the usual growth. Growth doesn't count as self-limited where that part passes 45 atoms a nm² (80 for the precursor on a metal, with a co-reactant of Si or B, or with one of Al or Zn where the precursor alone deposits under 0.15) with or after a steep rise, even if it then levels off. Where the hundredfold dose gave under 45, but over 13.5 and over 22.5 times the usual growth, a dose 1,000 times as long was run too, which counts only if its own rise is steep. All those runs start from the clean face, which a longer dose can poison sooner, so a rise can be missed. The amounts are given up to 400 °C, and not for the further runs. All four functionals put every checked deposition from a halide, a carbonyl or RuO4 too far uphill, by about half of its enthalpy's mean size, so a lack of growth, or etching, may be false even where they agree.", "doubt": "At 525 °C in optB88-vdW the deposit rises in step with the precursor's dose, though the precursor alone deposits almost nothing. That run has only the shared steps, and may crowd the precursor's own O, N or Si differently, so either result may be false. The precursor's carbon has no sink in the model's main runs, so any that stays shuts the face, and limits the growth by assumption. A lack of deposition by the precursor alone, or a window's upper end, is therefore no sign that it's stable. In the other limit, if its carbon can also become graphite with no barrier, which may be too easy, the precursor alone first goes on depositing at 275 °C in rev-vdW-DF2. Only bare C atoms and chains become graphite, so any other fragments can jam the face, and delay that by over 100 K. Growth counts as self-limited at 575 to 600 °C in optB88-vdW, but may not be saturated, since at up to 100 K less the deposit rises steeply with a longer dose.", "rev-vdW-DF2": {"outcomes": {"50 to 100 °C": "no growth of CoSi, with solid Si3N4 favoured", "125 to 650 °C": "no growth of CoSi, with solid SiC favoured"}, "°C": [100, 150, 200, 250, 300, 350, 400], "Co in a cycle": [0.0083, 0, 0, 0, 0, 0, 0], "Si in a cycle": [0.017, 0, 0, 0.0063, 0.0067, 0, 0], "Co from the precursor alone, with no sink for its carbon": [0.021, 0.016, 0, 0, 0, 0, 0], "Co from the precursor alone, if its residues can form solids, and its carbon graphite, with no barrier": [0.021, 0.016, 0.0053, 0.01, 0.84, 1.7, 8.8], "still_changing_in_the_last_cycle": "100 to 125 and 550 °C", "C left in broken ligands by its first dose": [14, 14, 15, 16, 16, 16, 16], "at_400_°C_where_the_cycles_give_no_growth": {"left_on_each_nm2": {"Si*": 16, "CHCC*": 4.5, "C2*": 1.1}, "most_limiting_step": "C2H2* → C2H2(g), in the dose and purge of SiH4. Its barrier on the bare face is 2.07 eV. Made ten times faster both ways, it raises the growth a few cycles later from 0.00014 to 0.0004, the most of 20 tried that pile up no residue. Over the last 20 of 200 more cycles the mean growth is 0.036 with that haste, and 0.00024 without."}}, "r²SCAN+rVV10": {"outcomes": {"50 to 250 °C": "no growth of CoSi, with solid Si3N4 favoured", "275 to 650 °C": "no growth of CoSi, with solid SiC favoured"}, "°C": [100, 150, 200, 250, 300, 350, 400], "Co in a cycle": [0, 0, 0, 0, 0, 0, 0], "Si in a cycle": [0, 0.0052, 0, 0, 0, 0, 0], "Co from the precursor alone, with no sink for its carbon": [0, 0, 0.01, 0, 0, 0, 0], "Co from the precursor alone, if its residues can form solids, and its carbon graphite, with no barrier": [0, 0, 0.011, 0, 0.66, 1.7, 10], "still_changing_in_the_last_cycle": "175 °C", "C left in broken ligands by its first dose": [14, 14, 14, 14, 15, 14, 15], "at_400_°C_where_the_cycles_give_no_growth": {"left_on_each_nm2": {"Si*": 16, "CHCC*": 3.7, "C2*": 2.0}, "most_limiting_step": "Co(iPr-dad)2* → Co(iPr-dad)* + iPr-dad*, in the dose and purge of Co(iPr-dad)2. Its barrier on the bare face is 0.00 eV. Made ten times faster both ways, it raises the growth a few cycles later from 0.00024 to 0.00044, the most of 21 tried that pile up no residue. Over the last 20 of 200 more cycles the mean growth is 0.00024 with that haste, and 0.00013 without."}}, "optB88-vdW": {"outcomes": {"50 to 125 °C": "no growth of CoSi, with solid Si3N4 favoured", "150 to 425 °C": "no growth of CoSi, with solid SiC favoured", "450 °C": "self-limited growth, off the film's composition, with solid SiC favoured", "475 to 550 °C": "growth, off the film's composition, with solid C favoured; the deposit rises steeply with a longer dose of Co(iPr-dad)2, to several layers", "575 to 600 °C": "self-limited growth, off the film's composition, with solid SiC favoured", "625 to 650 °C": "no growth of CoSi, with solid SiC favoured"}, "°C": [100, 150, 200, 250, 300, 350, 400], "Co in a cycle": [0, 0, 0, 0, 0, 0.013, 0.05], "Si in a cycle": [0, 0.0092, 0, 0, 0.009, 0.027, 0.1], "Co from the precursor alone, with no sink for its carbon": [0.015, 0.029, 0, 0, 0, 0, 0.013], "Co from the precursor alone, if its residues can form solids, and its carbon graphite, with no barrier": [0.015, 0.029, 0, 0.0064, 0.5, 1.6, 4.6], "where_the_layer_swings_from_cycle_to_cycle_so_that_the_last_ones'_mean_is_given": "475 to 500 °C", "C left in broken ligands by its first dose": [14, 14, 13, 16, 16, 16, 16], "at_400_°C_where_the_cycles_give_no_growth": {"left_on_each_nm2": {"Si*": 15, "CHCC*": 4.9, "C2*": 0.4}, "most_limiting_step": "CH3CH(CH3)NCCHNC(CH3)CH3* → CH3CH(CH3)NCCHNC(CH3)CH3(g), in the dose and purge of Co(iPr-dad)2. Its barrier on the bare face is 3.55 eV. Made ten times faster both ways, it raises the growth a few cycles later from 0.05 to 0.13, the most of 33 tried that pile up no residue. Over the last 20 of 200 more cycles the mean growth is 0.14 with that haste, and 0.05 without."}}, "RPBE": {"outcomes": {"50 to 650 °C": "no growth of CoSi"}, "°C": [100, 150, 200, 250, 300, 350, 400], "Co in a cycle": [0, 0, 0, 0, 0, 0, 0], "Si in a cycle": [0, 0, 0, 0, 0, 0, 0], "Co from the precursor alone, with no sink for its carbon": [0, 0, 0, 0, 0, 0, 0], "Co from the precursor alone, if its residues can form solids, and its carbon graphite, with no barrier": [0, 0, 0, 0, 0, 0, 0], "C left in broken ligands by its first dose": [0, 0, 0, 0, 0, 0, 0], "at_400_°C_where_the_cycles_give_no_growth": {"left_on_each_nm2": {"Si*": 15}}}, "rev-vdW-DF2, if every adsorbate crowds every other": {"50 °C": "no growth of CoSi", "75 °C": "no growth of CoSi, with solid Si3N4 favoured", "100 °C": "no growth of CoSi", "125 to 150 °C": "no growth of CoSi, with solid C favoured", "175 to 650 °C": "no growth of CoSi"}}, "one_simulated_cycle": {"about": "Cycle 100 of rev-vdW-DF2's simulation at 400 °C, on each nm². Only the largest amounts are given.", "doses": [{"dose": "Co(iPr-dad)2", "gases_given_off_less_taken_up": {}, "left_after_its_purge": {"Si*": 16, "CHCC*": 4.5, "C2*": 1.1}, "change_in_solids": {}}, {"dose": "SiH4", "gases_given_off_less_taken_up": {}, "left_after_its_purge": {"Si*": 16, "CHCC*": 4.5, "C2*": 1.1}, "change_in_solids": {}}]}, "simulated_window_up_to_400_°C": {"rev-vdW-DF2": "none", "r²SCAN+rVV10": "none", "optB88-vdW": "none", "RPBE": "none", "agreement": "No functional has one.", "rev-vdW-DF2, if every adsorbate crowds every other": "none"}}